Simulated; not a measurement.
{"formula": "Y3Au3Bi4", "space_group": "I-43d", "property": "point defect", "of": {"defect": "interstitial Au"}, "method": {"name": "HSE06 supercell at one k-point, with the atoms held where r²SCAN+rVV10 left them after a search in PBEsol, and corrected for its size", "program": "VASP 6.6.1, with our DFT code for the band gap and the permittivities, and pydefect 0.10.1 for the correction"}, "notes": ["Charges from +3 to −1 were calculated, in a supercell of 60 atoms whose images lie 10.1 Å apart. There, at one mean-value k-point, away from Γ, VASP relaxed ten defect structures with PBEsol, and then, with r²SCAN+rVV10, the best at each charge that the defect held. A relaxation stops, often at its first step in the second functional, once it is predicted to gain under 4 meV more in the first or 8 meV in the second, and that gain is counted. One that runs out of steps may have up to 50 meV left. The size correction (after Kumagai and Oba) uses a static permittivity of 38.", "Where Au has a partly filled d or f shell, its levels are less sure, since its structures and spins come from semilocal functionals, and a hybrid too can misplace such a shell.", "Only its likeliest places were calculated, so a lower one may have been missed. Only the nearest neighbours are listed, so longer bonds may be left out.", "A shallow level's depth isn't the hybrid's own, since the model takes its mass and permittivity from the study in r²SCAN.", "The remaining notes are on the crystal's structure and ground state.", "Without spin–orbit coupling, the gap in r²SCAN+rVV10 of a compound of Pb, Bi or Po can be far wider than the real one, as it is in PbTe and Bi₂Te₃.", "With spin–orbit coupling a gap in r²SCAN+rVV10 is usually too narrow, so it needn't be nearer the real one than the gap without."], "caution": "The crystal's structure or ground state is in some doubt; see the notes after the results.", "values": {"host_band_gap_eV": 0.74, "stable_charges": [1, 0], "transition_levels": [{"charges": "+1/0", "above_valence_band_eV": 0.74, "below_conduction_band_eV": 0.0, "kind": "shallow donor"}]}, "structure": {"cell": {"a": 10.061}, "sites": [["Y", "12a", 0.375, 0, 0.25], ["Au", "12b", 0.875, 0, 0.25], ["Bi", "16c", 0.0904, 0.0904, 0.0904]], "relaxed_in": "r²SCAN+rVV10", "starting_structure": "a calculated one from the Alexandria database"}, "ground_state": {"method": "r²SCAN+rVV10", "program": "our DFT code", "energy_above_hull_meV_per_atom": 0, "magnetic_order": "none"}, "notes_on_the_results": {"notes": ["VASP then ran HSE06 on two of the defect's structures and on the perfect cell, with the atoms held. Those are the states that were stable in r²SCAN or might become so, with any other spin that lay lowest in PBEsol but that neither of the two could hold, and the hybrid hasn't tested any other charge. The valence-band top is the perfect cell's highest level, moved by r²SCAN's step from its k-point to the true top, and the gap of 0.7 eV is HSE06's by our DFT code. These values leave out spin–orbit coupling, which narrows the ground state's gap by 0.18 eV.", "As the Fermi level rises through the gap, the defect's charge goes from +1 to 0. (+1/0) is shallow: no deeper state of its electron was found, and a hydrogen-like model with a calculated band mass of 0.19 free-electron masses binds it by under 0.01 eV. No negative state was found to be stable in the gap.", "Counting from the valence-band top, the study from r²SCAN+rVV10's energies, in the same gap, has (+1/0) shallow, under 0.01 eV from the conduction-band bottom by a hydrogen-like model.", "At a charge of +1, it has 2 Bi at 2.69 to 2.73 Å, 3 Y at 2.90 Å and 3 Au at 2.95 Å.", "The remaining notes are on the crystal's structure and ground state.", "The ground state's band edges weren't searched for again with spin–orbit coupling, so its gap with that may be too wide."], "on_the_method": {"known_error": "This sort of defect wasn't checked systematically, but donors' levels deeper than 0.1 eV were 0.3 eV from measured ones on average, and anion vacancies' 0.5 eV."}}, "run_times": {"this_property": ["Our DFT code, r²SCAN single point, 2 runs (20 atoms): 17 s (3×3×3 k-mesh) and 31 s (5×5×5 k-mesh) on 4 vCPUs (AMD EPYC).", "Our DFT code, r²SCAN single point with band energies, 3 runs (20 atoms, 4×4×4 k-mesh): from 13 s (bands at 20 k-points) to 18 s (bands at 19 k-points) on 16 vCPUs (AMD EPYC), summing to 47 s.", "Our DFT code, r²SCAN single point with band energies (20 atoms, 32 k-points, bands at 4 k-points): 23 s on 4 vCPUs (AMD EPYC).", "Our DFT code, HSE06 single point with band energies (20 atoms, 3×3×3 k-mesh, bands at 3 k-points): 2.8 min on 16 vCPUs (AMD EPYC).", "Our DFT code, r²SCAN DFPT Γ-point phonons, permittivity and Born charges with their ground state (20 atoms, 5×5×5 k-mesh, further k-points of its own for the field's response): 4.3 min on 16 vCPUs (AMD EPYC).", "pydefect, finite-size charge corrections, 11 runs: 2 to 4 s each on 4 vCPUs (AMD EPYC), summing to 28 s.", "Its runs, timed or not, include those on the perfect crystal, and the semilocal search for the defect's structures."]}}